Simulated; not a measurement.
{"formula": "Mg2Mo3O8", "space_group": "P6_3mc", "property": "relaxed structure and formation energy", "method": {"name": "r²SCAN", "program": "dft", "known_error": "On oxides and halides in our tests, it missed measured formation enthalpies by 0.07 eV per atom and volumes by 1% on average. Its competing phases and elements may have used any of our builds. Put on one zero, their energies agreed within 0.13 meV per atom in nine of ten, but about one magnetic run in fifty ended in another state."}, "notes": ["A learned potential took the relaxation's first steps, and DFT finished it. No distortion of lower symmetry was looked for, except any that an order of spins or orbitals brings, so the crystal may be unstable against one.", "The hull is built from a list of measured and predicted phases of these elements, in the same method. Most of those were relaxed by a learned potential and then loosely by DFT, which in a few left the potential's cell as it was.", "In our tests the cohesive energies of 22 transition metals missed by 0.4 eV per atom on average, and a compound carries its elements' errors in proportion.", "A label such as Mg1 counts that element's sites, in the structure's order.", "The formation energy is relative to hcp Mg, bcc Mo and O₂ molecules.", "A real form can lie above another if it is made at high pressure or temperature. DFT can also misrank two forms, as r²SCAN puts rutile above anatase, and hcp Co above bcc.", "The relaxed crystal is itself among the listed phases, one from the Materials Project."], "structure": {"cell": {"a": 5.752, "c": 10.338}, "sites": [["Mg", "2b", "1/3", "2/3", 0], ["Mg", "2b", "1/3", "2/3", 0.3947], ["Mo", "6c", 0.1826, 0.8174, 0.6799], ["O", "2a", 0, 0, 0.0836], ["O", "2b", "1/3", "2/3", 0.8172], ["O", "6c", 0.1688, 0.8312, 0.2729], ["O", "6c", 0.4836, 0.5164, 0.5492]], "relaxed_in": "r²SCAN", "before_relaxation": {"source": "a calculated one from the Materials Project", "space_group": "P6_3mc", "cell": {"a": 5.755, "c": 10.342}, "sites": [["Mg", "2b", "1/3", "2/3", 0], ["Mg", "2b", "1/3", "2/3", 0.3952], ["Mo", "6c", 0.1825, 0.8175, 0.6801], ["O", "2a", 0, 0, 0.0835], ["O", "2b", "1/3", "2/3", 0.8175], ["O", "6c", 0.1689, 0.8311, 0.2731], ["O", "6c", 0.4836, 0.5164, 0.5493]]}}, "values": {"formation_energy_eV_per_atom": -2.374, "energy_above_hull_meV_per_atom": 59, "cohesive_energy_eV_per_atom": 5.68, "band_gap_eV": 1.05, "gap_is_direct": true, "least_direct_gap_eV": 1.05, "density_g_per_cm3": 5.21, "volume_Å3_per_atom": 11.39, "magnetic_order": "none", "dimensions_of_bonding": 3, "is_polar": true, "nearest_neighbours_Å": {"Mg–O": 1.89, "Mo–O": 2.0}, "neighbours": {"Mg1": "4 O at 1.89 Å [MgO₄ tetrahedron, angles 106 to 113°]", "Mg2": "6 O (3 at 2.07 and 3 at 2.19 Å) [MgO₆ octahedron, angles 73 to 100°]", "Mo": "6 O (2 at 2.00, 2 at 2.02 and 2 at 2.07 Å) and 2 Mo at 2.60 Å [MoO₆ octahedron, angles 79 to 101°]", "O1": "3 Mo at 2.07 Å", "O2": "1 Mg at 1.89 Å and 3 Mo at 2.07 Å", "O3": "2 Mo at 2.00 Å and 1 Mg at 2.07 Å", "O4": "2 Mg at 1.89 and 2.19 Å and 2 Mo at 2.02 Å"}, "shortest_distances_of_other_pairs_Å": {"Mg–Mo": 3.31, "Mg–Mg": 3.5}, "lowest_mixture_of_other_formulas": [{"formula": "MoO2", "space_group": "P2_1/c", "share_of_atoms": 0.692, "formation_energy_eV_per_atom": -2.11, "structure_is_from": "the Materials Project"}, {"formula": "MgO", "space_group": "Fm-3m", "share_of_atoms": 0.308, "formation_energy_eV_per_atom": -2.973, "structure_is_from": "the Materials Project"}], "energy_above_that_mixture_meV_per_atom": 2}, "measured": ["Measured at an unlisted temperature: a = 5.763 Å and c = 9.877 Å (Abe et al., Journal of Solid State Chemistry, 2009; COD 1563738). The relaxed volume is 4.3% larger. In the measured cell, the relaxed fractional coordinates put the farthest atom 0.49 Å from its measured place. One Mg atom's 4 nearest O in the measured crystal lie at a mean of 1.95 Å, and in the relaxed one the same atoms lie at a mean of 1.89 Å. Either the calculation or the measurement may be at fault, since published coordinates are often much less sure than the cell.", "Measured: volume 10.93 Å³/atom (293 K, diffraction)."], "notes_on_the_results": {"notes": ["Through its 4 O, Mg1 shares corners with 3 Mg (Mg–O–Mg 118°) and 9 Mo. Through its 6 O, Mg2 shares edges with 3 Mo, and corners with 3 Mg (Mg–O–Mg 118°) and 6 Mo. Through its 6 O, Mo shares edges with 1 Mg and 4 Mo, and corners with 5 Mg.", "The crystal lies 59 meV per atom above another structure of this formula, one from our own calculations in space group P6_3mc too but with its atoms arranged differently. That structure has a formation energy of −2.432 eV per atom and 10.9 Å³ per atom, and is listed with 26 atoms in its primitive cell. On its own mesh of k-points, that structure's gap is 2.0 eV in r²SCAN.", "No lower state came from starting with parallel or opposed spins.", "The band gap is direct, at M. The valence bands are as high at a point near k = (0.29, 0, 0), to within 0.01 eV. Here k is in the reciprocal axes of the conventional cell.", "At its size, the gap in r²SCAN is typically 20 to 40% too narrow, by our tests, and can be under half the real one."]}, "run_times": {"relaxation_and_ground_state": ["The learned potential PET-MAD, first guess at the structure, which DFT may not use (26 atoms): 10 s on 4 vCPUs (AMD EPYC).", "r²SCAN single point, 4 runs (26 atoms): from 5 s (32 k-points, light settings) to 17 s (196 k-points) on 4 vCPUs (AMD EPYC), summing to 50 s.", "r²SCAN relaxation (26 atoms, 48 k-points, 8 steps): 12 s on 16 vCPUs (AMD EPYC).", "r²SCAN single point with band energies, 2 runs (26 atoms, 48 k-points): 9 s (bands at 26 k-points) and 15 s (bands at 41 k-points) on 16 vCPUs (AMD EPYC).", "Together these used 14 vCPU-minutes."]}}